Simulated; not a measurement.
{"property": "XPS core-level shifts at a defect", "host": "silicon", "formula": "Si", "space_group": "Fd-3m", "defect": "Sn on a site of Si next to Zn on a site of Si", "symbol": "Sn_Si–Zn_Si(-2)", "charge": -2, "series": ["Core-level shifts of Zn in silicon", "Core-level shifts of Sn in silicon", "Core-level shifts of the host's atoms around a guest on a site of Si next to Zn on a site of Si in silicon"], "method": "Every value is calculated by DFT, and not measured, in the plane-wave PAW program VASP 6.6.1. The cell has 216 sites, on a lattice from r²SCAN in our DFT code, with one mean-value k-point, a cutoff of 320 eV, a finer grid for the density than usual and the PAW files Si_GW, Sn_d and Zn. The start is the lowest state of this charge in an earlier search of many sites, shapes and spins, in r²SCAN and HSE06. Its relaxation is in the meta-GGA r²SCAN, as a closed shell. That state's bonds, charges and core levels are used to choose at most three atoms, within 5.5 Å of the defect. On that structure, r²SCAN, the screened hybrid HSE06 and the GGA PBEsol give each one's binding energy as the difference of two total energies (ΔSCF), without and with a whole core hole. Its electron leaves the cell, the valence electrons relax, and the atoms and the other core electrons are held. The hole has no spin, and there is no spin–orbit coupling. Such an energy holds a constant of the PAW file, so only its shift is given, from a reference in the same supercell. Our own code aligns each cell with the perfect one by its far atoms' core levels, and takes out the potential of a charged defect's images, as Kumagai and Oba's point charges (Phys. Rev. B 89, 195205) in the crystal's calculated static permittivity. The warm-ups start from neutral atoms' density, which in a charged cell draws a harmless warning from VASP's mixer (BRMIX).", "definitions": "A positive shift is to a higher binding energy. It's that between two peaks of one sample, with one Fermi level, in the limit of few defects. A defect that moves the Fermi level also moves all the peaks together, which isn't counted. A charged defect's own potential is counted, with no screening by free carriers or by a nearby defect of the other sign. The initial-state part is from the Kohn–Sham core level in the ground state, and the screening part is the rest, which is negative where the electrons screen the hole better than at the reference. The final state is the one that an SCF with a closed shell reached, and there are no satellites, widths or intensities. Few atoms lie beside a dilute defect, so a shift doesn't show that its peak could be seen. A small v is a vacancy.", "lab_check": "This method missed its lab check, whose mark was a mean miss of 25%. On 36 shifts of a host's atom with one or two known bonds changed, r²SCAN's mean miss was 0.63 eV, or 56% of the measured shifts' mean size (59% in HSE06 and 52% in PBEsol). Of the 34 that were measured at 0.3 eV or more, it gave 33 the right sign and 1 almost no shift, but it gave the smaller shift of Si–H in silicon the wrong sign. All are lines of O, C, Si, Ge or As, so no metal's line was checked, and none was measured at a lone defect in a bulk crystal. They are of the same bond at a surface, at an interface or in a film, where its strain, screening and charge differ. Our shift was too large in 13 of the 14 where our defect was charged (mostly O–H), and too small in 15 of the 22 where it was neutral. On 6 shifts between two forms of a guest, mostly in heavily doped or implanted samples, r²SCAN's mean miss was 2.55 eV (89%), with every sign right. Most of that miss is from two shifts in SiO₂ between forms of opposite charge, which it made about 2.5 times too large.", "known_error": "In our tests in r²SCAN, a cell about twice as large moved 35 shifts at 16 charged defects by a mean 0.02 eV (1.5% of their mean size) and at most 0.08, and 12 shifts at 6 neutral ones by a mean 0.04 eV (6%) and at most 0.15, at a deep defect in silicon. A cutoff of 600 eV with harder PAW files for the light elements moved 20 shifts by a mean 0.01 eV (0.7%). Like atoms' core levels in the perfect cells differ by up to 0.04 eV, and mostly by under 0.01, so a shift of under 0.1 eV means little. Searching 61 defects again, with three times the random moves, found a lower state at 7 of their 183 stable charges (4%).", "notes": ["With one k-point, atoms that should be alike beside a deep defect in silicon can differ in their places and shifts, and the most shifted of them is the one given. ", "In our tests on a few gas molecules, the frozen core of this PAW file for Si made Si 2p shifts about 10% larger than all-electron ΔSCF's in PySCF with bonds to F or Cl, and about 20% with bonds to O."], "lines": [{"line": "Zn 2p", "atom": "Zn1", "which": "the defect's own Zn", "neighbours_in_r²SCAN": "3 Si at 2.31 to 2.32 Å and 1 Sn at 2.52 Å", "against": "the line of Zn_Si(-2) in the same crystal", "shift_eV": {"r²SCAN": 0.04, "HSE06": 0.05, "PBEsol": 0.04}, "agreement_between_methods": "The three methods agree that it's within 0.1 eV of zero. They span 0.01 eV.", "parts_in_r²SCAN_eV": {"initial_state": 0.03, "screening": 0.01}, "alignment_and_images_included_in_r²SCAN_eV": 0.04, "reference_sites_in_r²SCAN": [{"neighbours": "4 Si at 2.34 Å"}]}, {"line": "Sn 3d", "atom": "Sn2", "which": "the defect's own Sn", "neighbours_in_r²SCAN": "1 Zn at 2.52 Å and 3 Si at 2.54 Å", "against": "the line of Sn_Si(0) in the same crystal", "shift_eV": {"r²SCAN": -1.19, "HSE06": -1.2, "PBEsol": -1.08}, "agreement_between_methods": "The three methods agree on the sign. They span 0.12 eV, or 10% of their mean size.", "parts_in_r²SCAN_eV": {"initial_state": -1.14, "screening": -0.05}, "alignment_and_images_included_in_r²SCAN_eV": -0.44, "reference_sites_in_r²SCAN": [{"neighbours": "4 Si at 2.53 Å"}]}, {"line": "Si 2p", "atom": "Si3", "which": "the Si whose bonds the defect changes most, or one of several such, which is on or near a site of its own, 2.3 Å from the nearest part of the defect", "neighbours_in_r²SCAN": "1 Zn at 2.31 Å and 3 Si at 2.33 to 2.34 Å", "against": "the line of Si in the perfect crystal", "shift_eV": {"r²SCAN": -1.28, "HSE06": -1.31, "PBEsol": -1.17}, "agreement_between_methods": "The three methods agree on the sign. They span 0.14 eV, or 11% of their mean size.", "parts_in_r²SCAN_eV": {"initial_state": -1.26, "screening": -0.02}, "alignment_and_images_included_in_r²SCAN_eV": -0.4, "reference_sites_in_r²SCAN": [{"neighbours": "4 Si at 2.36 Å"}]}], "structure_in_r²SCAN": {"shape": "One Zn lies on a 4-fold site of Si, with 3 Si at 2.31 to 2.32 Å and 1 Sn at 2.52 Å. One Sn lies on a 4-fold site of Si, with 1 Zn at 2.52 Å and 3 Si at 2.54 Å. Those two atoms are 2.52 Å apart.", "largest_force_eV_per_Å": 0.03, "triplet_above_the_closed_shell_at_this_structure_and_k_point_eV": 0.6, "nearest_and_most_shifted_atoms": {"columns": "atom, x, y and z (Å from the defect's middle), and initial-state shift (eV; Si 2p, Sn 3d and Zn 2p) from its own site in the perfect crystal, or for one of the defect's own atoms from its reference", "rows": ["Zn1 0.724 0.724 0.731 +0.03", "Sn2 -0.724 -0.724 -0.731 -1.14", "Si3 -0.805 1.959 1.954 -1.26", "Si4 1.960 -0.805 1.954 -1.26", "Si5 1.949 1.949 -0.807 -1.22", "Si6 0.630 -2.244 -2.244 -0.76", "Si7 -2.244 0.630 -2.244 -0.76", "Si8 -2.240 -2.241 0.626 -0.75", "Si9 3.301 3.300 0.528 -0.65", "Si10 0.527 3.307 3.308 -0.65", "Si11 3.307 0.526 3.308 -0.65", "Si12 -2.158 0.593 3.287 -0.61", "Si13 0.593 -2.159 3.287 -0.61", "Si14 -2.163 3.291 0.591 -0.61", "Si15 3.292 -2.163 0.591 -0.61", "Si16 0.588 3.288 -2.160 -0.61"]}, "references": {"Sn_Si(0)": "One Sn lies on a 4-fold site of Si, with 4 Si at 2.53 Å.", "Zn_Si(-2)": "One Zn lies on a 4-fold site of Si, with 4 Si at 2.34 Å."}, "primitive_cell_Å": ["0.0000 2.7221 -2.7221", "-2.7221 -2.7221 0.0000", "0.0000 2.7221 2.7221"], "supercell_matrix": [[-3, -6, -3], [-3, 0, 3], [-3, 0, -3]], "nearest_image_Å": 16.3}, "run_times": ["r²SCAN relaxation in VASP, with core levels and a triplet's single point, 3 runs (216 atoms): 569 to 1,458 s each on 16 vCPUs (AMD EPYC, Intel Xeon).", "r²SCAN relaxation of the perfect cell in VASP, with core levels (216 atoms): 389 s on 16 vCPUs (AMD EPYC).", "r²SCAN single point in VASP, and its Bader charges in critic2 (216 atoms): 1,097 s on 16 vCPUs (AMD EPYC).", "r²SCAN single points without a core hole and with each, in VASP, from a semilocal warm-up, 4 runs (216 atoms): 480 to 3,422 s each on 16 vCPUs (AMD EPYC).", "HSE06 single point without a core hole, in VASP, from a semilocal warm-up, 4 runs (216 atoms): 1,066 to 1,334 s each on 16 vCPUs (AMD EPYC).", "HSE06 single point with a core hole, in VASP, from a semilocal warm-up, 6 runs (216 atoms): 831 to 1,455 s each on 16 vCPUs (AMD EPYC, Intel Xeon).", "PBEsol single points without a core hole and with each, in VASP, from a semilocal warm-up, 4 runs (216 atoms): 338 to 977 s each on 16 vCPUs (AMD EPYC, Intel Xeon).", "PBEsol single point without a core hole, in VASP, from a semilocal warm-up (216 atoms): 176 s on 16 vCPUs (AMD EPYC)."]}